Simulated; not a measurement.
{"formula": "ErZnGa", "space_group": "P6_3mc", "property": "optical response and colour of a metal", "method": {"name": "r²SCAN", "program": "our DFT code", "known_error": "In our tests on 21 metals, its reflectance near 633 nm missed the measured one by 4 percentage points in the median, but by 19 to 28 in copper, TiN and AuAl₂, and in an earlier test by 38 in VN."}, "notes": ["The spectrum is that of independent particles, without local fields or spin–orbit coupling. The free electrons' damping isn't calculated, but taken as 0.1 eV. The transitions between bands are smeared by 0.1 eV, and their lifetimes, which would smooth peaks and dips, are left out.", "A reflectance is a flat surface's at normal incidence, and the colour is that of its mirror reflection in daylight. They and ε are means over polarisations. The film is free-standing and has that mean ε, and the sunlight is AM1.5G. The sphere is far smaller than the wavelength, and a value for a range is a mean over photon energy.", "The 4f electrons of Er are held in the core, so every transition from or to them is missing.", "The lowest plasmon is taken as the first energy at which ε₁ rises through zero with an ε₂ under 2, or under 5 if that zero is sharp. The strongest peak of energy loss can lie far higher. Over 8 eV ε₁ often grazes zero, so the plasmon can be many eV wide, and another zero could have counted. Its energy hasn't been tested against measurement.", "The remaining notes are on the crystal's structure and ground state.", "Er is calculated as trivalent, with its 4f electrons held in the core, so their moment and levels are left out. Its PAW file is pslibrary's, regenerated with an added f projector that was set by agreement with VASP."], "caution": "The crystal's structure or ground state is in some doubt; see the notes after the results.", "structure": {"cell": {"a": 4.351, "c": 7.054}, "sites": [["Er", "2a", 0, 0, 0], ["Zn", "2b", "1/3", "2/3", 0.2098], ["Ga", "2b", "1/3", "2/3", 0.7845]], "relaxed_in": "r²SCAN", "starting_structure": "a calculated one from the Materials Project"}, "values": {"unscreened_plasma_energy_of_free_electrons_eV": 2.63, "least_unscreened_plasma_energy_over_polarisations_eV": 1.62, "polarisation_of_plasmon_and_onset": "across c", "lowest_plasmon_eV": 14.21, "interband_onset_eV": null, "reflectance_percent": {"450 nm": 47, "550 nm": 55, "633 nm": 63, "650 nm": 63}, "permittivity_at_633_nm": {"ε1": -8.3, "ε2": 27}, "interband_ε2": {"0.5 eV": 4.5, "0.75 eV": 2.0, "1 eV": 27, "1.25 eV": 26, "1.5 eV": 50, "2 eV": 25, "3 eV": 12, "5 eV": 9.7}, "plasmonic_quality_−ε1/ε2_at_633_nm": 0.31, "colour_CIELAB": {"L*": 79, "a*": 3, "b*": 9, "C*": 9}, "sunlight_absorbed_by_an_opaque_piece_percent": 44, "daylight_through_a_10_nm_film_percent": 24, "width_of_hyperbolic_range_eV": 0.09, "absorption_of_a_small_sphere_in_water_um2_per_um3": {"400 to 700 nm": 15, "700 to 1350 nm": 2.6}, "mean_interband_ε2_from_800_to_2500_nm": 20}, "ground_state": {"method": "r²SCAN", "program": "our DFT code", "energy_above_hull_meV_per_atom": 0, "magnetic_order_without_4f_moments": "none"}, "notes_on_the_results": {"notes": ["The free electrons' plasma energy is 2.63 eV (3.0 across c and 1.6 along c). The plasmon is given for light polarised across c, where the crystal conducts best. That polarisation's ε₁ first rises through zero at 0.55 eV, but with an ε₂ of 11 that is too damped to count as a plasmon. The lowest zero that is sharp, or has little loss, is the plasmon at 14.21 eV.", "Up to 8 eV, the mean ε₂ of the transitions between bands has local peaks of 54 at 1.6 eV and 18 at 4.2 eV. For light polarised across c, the ε₂ of the transitions between bands is already over 1 at 0.3 eV, the lowest energy that is looked at, so no onset is given. A clear window, in which it stays under 1 just above the plasmon, is looked for only where the plasmon lies under 5 eV.", "At 633 nm, by axis, ε is −3.3 + 22i across c and −18 + 38i along c. Depending on the polarisation, it reflects 58% across c and 72% along c, a contrast of 14 points.", "The absorption of a small sphere of it in water has no strong, clear peak between 0.5 and 5 eV, but rises to 51 μm² per μm³ by 5 eV. The sphere's plasmon needs ε₁ near −3.5 and a small ε₂.", "From 0.33 eV to 0.42 eV the crystal is hyperbolic: ε₁ is negative for one polarisation and positive for another, and in both larger in size than ε₂. The loss matters least at 0.34 eV, where ε is −44 + 31i across c and 11 + 7.7i along c. Its lower end is set by the positive ε₁, and just beyond it ε is 8.8 + 8.9i along c. Its upper end is set by the negative ε₁, and just beyond it ε is −19 + 19i across c.", "The remaining notes are on the crystal's structure and ground state.", "Learned potentials relaxed some other structures of this formula and put them higher, and DFT didn't calculate them, so one may still be lower."]}, "run_times": {"this_property": ["Our DFT code, r²SCAN single point with independent-particle optics (6 atoms, 600 k-points, 44 empty bands): 16 min on 4 vCPUs (AMD EPYC)."]}}